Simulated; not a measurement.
{"formula": "Ca(BC4N4)2·3H2O", "space_group": "P-1", "property": "Bader charges", "method": {"name": "r²SCAN+rVV10, with Bader's analysis of the density", "program": "our DFT code", "known_error": "In our tests on over 100 crystals, our DFT code's and VASP's mean charges of an element differed by 0.01 e in the median, and by about 0.3 e at most, in perchlorates, where our DFT code's match a calculation with all the electrons."}, "notes": ["A Bader charge is not an oxidation state: in a salt it's usually smaller, and in an alloy it also counts how the atoms share the space.", "Our own script averages the atoms' charges, and gives any maximum of the density on a bond between two like atoms of a non-metal or metalloid to those atoms.", "The remaining notes are on the crystal's structure and ground state.", "The gap in r²SCAN+rVV10 is typically 20 to 30% too narrow, by our tests."], "caution": "The crystal's structure or ground state is in some doubt; see the notes after the results.", "structure": {"cell": {"a": 9.094, "b": 9.715, "c": 10.219, "alpha": 70.4, "beta": 90.97, "gamma": 64.65}, "sites": [["Ca", "2i", 0.1236, 0.4207, 0.194], ["B", "2i", 0.2666, 0.8496, 0.844], ["B", "2i", 0.4471, 0.7783, 0.3598], ["C", "2i", 0.1735, 0.9529, 0.6846], ["C", "2i", 0.1799, 0.755, 0.9418], ["C", "2i", 0.2702, 0.9808, 0.9022], ["C", "2i", 0.3401, 0.9721, 0.2896], ["C", "2i", 0.3333, 0.699, 0.4298], ["C", "2i", 0.4066, 0.2634, 0.5238], ["C", "2i", 0.4486, 0.7262, 0.8423], ["C", "2i", 0.4777, 0.2997, 0.752], ["O", "2i", 0.049, 0.6886, 0.6906], ["O", "2i", 0, 0.6058, 0.3148], ["O", "2i", 0.1496, 0.3948, 0.9607], ["N", "2i", 0.1182, 0.0367, 0.5673], ["N", "2i", 0.1255, 0.6826, 0.0211], ["N", "2i", 0.2606, 0.0861, 0.9356], ["N", "2i", 0.2638, 0.1132, 0.2451], ["N", "2i", 0.2499, 0.6398, 0.4753], ["N", "2i", 0.3016, 0.294, 0.4379], ["N", "2i", 0.4205, 0.3642, 0.8281], ["N", "2i", 0.4187, 0.3537, 0.1674], ["H", "2i", 0.012, 0.2067, 0.3899], ["H", "2i", 0.0776, 0.2808, 0.7398], ["H", "2i", 0.0699, 0.6078, 0.3863], ["H", "2i", 0.1356, 0.6235, 0.6513], ["H", "2i", 0.1837, 0.281, 0.9705], ["H", "2i", 0.2404, 0.4138, 0.9231]], "relaxed_in": "r²SCAN+rVV10", "starting_structure": "a measured one from the Crystallography Open Database"}, "values": {"mean_charges_e": {"Ca": 1.68, "B": 2.13, "C": 0.59, "O": -1.25, "N": -1.34, "H": 0.62}, "mean_basin_volumes_Å3": {"Ca": 11.8, "B": 2.0, "C": 12.3, "O": 18.1, "N": 21.7, "H": 2.1}}, "ground_state": {"method": "r²SCAN+rVV10", "program": "our DFT code", "energy_above_hull_meV_per_atom": 431, "magnetic_order": "none"}, "notes_on_the_results": {"notes": ["The basins leave out 6% of the cell, where the density is under 0.001 electrons per bohr³.", "The remaining notes are on the crystal's structure and ground state.", "The crystal's relaxation moved far from the starting structure.", "Its volume ends 9% smaller than in the measured structure from which it began. The calculation leaves out thermal and zero-point expansion."]}, "run_times": {"this_property": ["Our DFT code, r²SCAN+rVV10 single point with Bader charges (56 atoms, 60 k-points): 54 s on 16 vCPUs (AMD EPYC)."]}}